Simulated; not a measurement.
{"series": "Loss of OMe from M(OMe)3(OiPr) as a radical, in the gas", "what_changes": "the central atom, M", "about": "These values are gathered from the members' own records, and the series may have further members that aren't given here. A pair of members is compared in the methods that have both. The methods disagree on it if two put it in opposite orders, each by more than any stated margin, and it's otherwise too close to tell if one is within that margin. Signs are counted likewise. A percentage is null where the mean size is within the margin. Agreement between methods doesn't show that they're right.", "quantities": [{"quantity": "the reaction's enthalpy at 298 K, in kJ/mol", "methods_and_checks": [{"for": ["Ti(OMe)3(OiPr)", "Zr(OMe)3(OiPr)", "Hf(OMe)3(OiPr)"], "about": "Single points, in Gaussian bases, on PBE0-D3(BJ) structures, with shared vibrational and spin–orbit terms. CCSD(T) is in a triple-zeta basis, with MP2's correction to quadruple zeta. A member may never have been made. The check that follows covers only the members that are marked as within it. On 30 measured transition metals' bond enthalpies (nearly all to F, Cl or methyl, and none of them to Zr or Hf), ωB97M-V is off by a mean of 18 kJ/mol (4.8%), and passes the marks that were set beforehand."}, {"for": ["Si(OMe)3(OiPr)"], "about": "Single points, in Gaussian bases, on PBE0-D3(BJ) structures, with shared vibrational and spin–orbit terms. CCSD(T) is in a triple-zeta basis, with MP2's correction to quadruple zeta. A member may never have been made. The check that follows covers only the members that are marked as within it. On 36 measured main-group bond enthalpies (nearly all to H, halogens or alkyls, and none of them to Ga or In), ωB97M-V is off by a mean of 10 kJ/mol (3.1%), and passes the marks that were set beforehand."}], "members": [{"member": "Ti(OMe)3(OiPr)", "note": "ωB97M-V's reaction energy is 27 kJ/mol below CCSD(T)'s 414 (both electronic), so the main value is unsure.", "ωB97M-V": 372.6, "PBE0-D3(BJ)": 372.3, "r²SCAN-D4": 393.8, "ωB97M(2)": 392.3, "CCSD(T)": 399.5}, {"member": "Zr(OMe)3(OiPr)", "ωB97M-V": 465.3, "PBE0-D3(BJ)": 447.8, "r²SCAN-D4": 443.2, "ωB97M(2)": 467.8, "CCSD(T)": 472.7}, {"member": "Hf(OMe)3(OiPr)", "ωB97M-V": 483.3, "PBE0-D3(BJ)": 462.8, "r²SCAN-D4": 459.3, "ωB97M(2)": 485.2, "CCSD(T)": 496.2}, {"member": "Si(OMe)3(OiPr)", "ωB97M-V": 521.2, "PBE0-D3(BJ)": 487.5, "r²SCAN-D4": 481.2, "ωB97M(2)": 520.2, "CCSD(T)": 525.9}], "agreement": {"margin": 4.0, "all methods": {"on_each_member's_sign": {"agree": 4, "disagree": 0}, "on_each_pair's_order": {"agree": 6, "disagree": 0}}, "PBE0-D3(BJ) against ωB97M-V": {"on_each_member's_sign": {"agree": 4, "disagree": 0}, "on_each_pair's_order": {"agree": 6, "disagree": 0}, "mean_difference": -18.0, "mean_absolute_difference_as_percent_of_the_mean_size": 3.9, "mean_absolute_difference_in_changes_between_members_as_percent_of_their_mean_size": 22.3}, "r²SCAN-D4 against ωB97M-V": {"on_each_member's_sign": {"agree": 4, "disagree": 0}, "on_each_pair's_order": {"agree": 6, "disagree": 0}, "mean_difference": -16.2, "mean_absolute_difference_as_percent_of_the_mean_size": 5.8, "mean_absolute_difference_in_changes_between_members_as_percent_of_their_mean_size": 40.0}, "ωB97M(2) against ωB97M-V": {"on_each_member's_sign": {"agree": 4, "disagree": 0}, "on_each_pair's_order": {"agree": 6, "disagree": 0}, "mean_difference": 5.77, "mean_absolute_difference_as_percent_of_the_mean_size": 1.4, "mean_absolute_difference_in_changes_between_members_as_percent_of_their_mean_size": 13.5}, "CCSD(T) against ωB97M-V": {"on_each_member's_sign": {"agree": 4, "disagree": 0}, "on_each_pair's_order": {"agree": 6, "disagree": 0}, "mean_difference": 13.0, "mean_absolute_difference_as_percent_of_the_mean_size": 2.8, "mean_absolute_difference_in_changes_between_members_as_percent_of_their_mean_size": 15.5}}}, {"quantity": "the length of the bond that breaks, in Å", "methods_and_checks": ["Relaxed in PBE0-D3(BJ), in the DFT code. On 33 measured gas-phase bond lengths, PBE0-D3(BJ) is off by a mean of 0.009 Å (0.5%), and passes the marks that were set beforehand."], "members": [{"member": "Ti(OMe)3(OiPr)", "PBE0-D3(BJ)": 1.795}, {"member": "Zr(OMe)3(OiPr)", "PBE0-D3(BJ)": 1.926}, {"member": "Hf(OMe)3(OiPr)", "PBE0-D3(BJ)": 1.916}, {"member": "Si(OMe)3(OiPr)", "PBE0-D3(BJ)": 1.626}]}]}